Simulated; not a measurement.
{"formula": "Ba2Cu3O5", "space_group": "Cmmm", "property": "band gap", "method": {"name": "HSE06, without phonons or spin–orbit coupling", "program": "dft", "known_error": "In our tests on nine magnetic oxides of copper, HSE06's gap was always wider than the measured one, by 1.4 eV on average."}, "notes": ["Whether the gap is direct is judged in the zone of the magnetic cell, which is twice as large as the crystal's primitive cell and folds its bands.", "The remaining notes are on the crystal's structure and ground state.", "r²SCAN can choose the wrong magnetic order, or give one to a crystal that really has none."], "caution": "The crystal's structure or ground state is in some doubt; see the notes after the results.", "values": {"band_gap_eV": 2.38, "gap_type": "indirect", "least_direct_gap_eV": 2.97, "sizes_of_the_largest_moments_within_atomic_spheres_μB": {"Cu": 0.66}}, "structure": {"cell": {"a": 3.975, "b": 19.5, "c": 3.856}, "sites": [["Ba", "4i", 0, 0.1032, 0], ["Cu", "2c", 0.5, 0, 0.5], ["Cu", "4j", 0, 0.3017, 0.5], ["O", "2d", 0, 0, 0.5], ["O", "4j", 0, 0.2054, 0.5], ["O", "4j", 0, 0.3999, 0.5]], "relaxed_in": "r²SCAN", "starting_structure": "a calculated one from the Alexandria database"}, "ground_state": {"method": "r²SCAN", "program": "dft", "energy_above_hull_meV_per_atom": 29, "band_gap_eV": 0.56, "magnetic_order": "antiferromagnetic"}, "notes_on_the_results": {"notes": ["The remaining notes are on the crystal's structure and ground state.", "Learned potentials relaxed some other structures of this formula and put them higher, and DFT didn't calculate them, so one may still be lower."]}, "run_times": {"this_property": ["HSE06 single point with band energies (20 atoms, 30 k-points, bands at 6 k-points, spin-polarised): 59 s on 16 vCPUs (AMD EPYC)."]}}